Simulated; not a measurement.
{"formula": "Ti2Pt2GaAl", "space_group": "P-6m2", "property": "plasma frequency and Fermi velocity", "method": {"name": "r²SCAN", "program": "The DFT code and BoltzTraP2 26.3.1", "known_error": "In our tests on 28 metals, its plasma frequencies missed the measured ones by 13% in the median and were mostly too high, most of all in the magnets Fe and FeSn, at 1.7 and 2.6 times the measured."}, "notes": ["BoltzTraP2 interpolated the bands from 637 irreducible k-points. The sums over the Fermi surface are at 300 K, without spin–orbit coupling. The plasma frequency is Drude's, unscreened. All electrons are taken to have one mean free path λ, which isn't calculated. Correlations that make electrons heavier are left out.", "These are the figures of the magnetic order that is given, and can change much with that order.", "The remaining notes are on the crystal's structure and ground state.", "r²SCAN can give a metal moments that are too large, or that the real one lacks, and can choose the wrong order."], "values": {"plasma_frequency_eV": 3.45, "rms_fermi_velocity_1e5_m_per_s": 4.17, "resistivity_times_mean_free_path_1e-16_ohm_m2": 18.4, "lowest_plasma_frequency_eV": 3.06, "highest_plasma_frequency_eV": 3.63, "resistivity_times_mean_free_path_along_best_axis_1e-16_ohm_m2": 17.2, "resistivity_times_mean_free_path_along_worst_axis_1e-16_ohm_m2": 21.2}, "structure": {"cell": {"a": 4.38, "c": 5.526}, "sites": [["Ti", "2g", 0, 0, 0.2562], ["Pt", "1c", "1/3", "2/3", 0], ["Pt", "1f", "2/3", "1/3", 0.5], ["Ga", "1d", "1/3", "2/3", 0.5], ["Al", "1e", "2/3", "1/3", 0]], "relaxed_in": "r²SCAN", "starting_structure": "a calculated one from the Open Quantum Materials Database"}, "ground_state": {"method": "r²SCAN", "program": "dft", "energy_above_hull_meV_per_atom": 13, "magnetic_order": "antiferromagnetic"}, "notes_on_the_results": {"notes": ["The plasma frequency is 3.63 eV in the ab plane and 3.06 along c, with a root mean square of 3.45. On their own k-mesh, these sums have 0.40 states per eV and atom at the Fermi level.", "The resistivity times λ is 17.2 × 10⁻¹⁶ Ω m² in the ab plane and 21.2 along c, with a harmonic mean of 18.4."]}, "run_times": {"this_property": ["r²SCAN single point with band energies, 8 runs (12 atoms, 720 k-points, spin-polarised): from 26 s (bands at 48 k-points) to 64 s (bands at 320 k-points) on 16 vCPUs (AMD EPYC), summing to 6.5 min.", "BoltzTraP2, band interpolation and Boltzmann transport, 4 runs (12 atoms, 20 bands): from 9 s (48 irreducible k-points) to 17 s (637 irreducible k-points) on 4 vCPUs (AMD EPYC), summing to 49 s.", "Together these used 1.8 vCPU-hours."]}}